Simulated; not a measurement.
{"formula": "Ba2In3Ga5", "space_group": "P-4m2", "property": "relaxed structure and formation energy", "method": {"name": "r²SCAN", "program": "dft", "known_error": "On alloys and other crystals with few anions or none in our tests, it missed measured formation enthalpies by 0.05 eV per atom and volumes by 1.5% on average. Its competing phases and elements may have used any of our builds. Put on one zero, their energies agreed within 0.13 meV per atom in nine of ten, but about one magnetic run in fifty ended in another state."}, "notes": ["A learned potential took the relaxation's first steps, and DFT finished it. No distortion of lower symmetry was looked for, except any that an order of spins or orbitals brings, so the crystal may be unstable against one.", "The hull is built from a list of measured and predicted phases of these elements, in the same method. Most of those were relaxed by a learned potential and then loosely by DFT, which in a few left the potential's cell as it was.", "The states at the Fermi level are averaged over about 0.1 eV.", "A label such as In1 counts that element's sites, in the structure's order.", "The formation energy is relative to bcc Ba, tetragonal In and α-Ga.", "Our list of phases has no other structure of this formula, so none was compared."], "structure": {"cell": {"a": 4.755, "c": 11.235}, "sites": [["Ba", "2g", 0, 0.5, 0.2697], ["In", "1a", 0, 0, 0], ["In", "2g", 0, 0.5, 0.8542], ["Ga", "1b", 0.5, 0.5, 0], ["Ga", "1c", 0.5, 0.5, 0.5], ["Ga", "1d", 0, 0, 0.5], ["Ga", "2g", 0, 0.5, 0.6117]], "relaxed_in": "r²SCAN", "before_relaxation": {"source": "a calculated one from the Alexandria database", "space_group": "P-4m2", "cell": {"a": 4.817, "c": 11.345}, "sites": [["Ba", "2g", 0, 0.5, 0.2671], ["In", "1a", 0, 0, 0], ["In", "2g", 0, 0.5, 0.8551], ["Ga", "1b", 0.5, 0.5, 0], ["Ga", "1c", 0.5, 0.5, 0.5], ["Ga", "1d", 0, 0, 0.5], ["Ga", "2g", 0, 0.5, 0.6106]]}}, "values": {"formation_energy_eV_per_atom": -0.48, "energy_above_hull_meV_per_atom": 31, "cohesive_energy_eV_per_atom": 3.03, "band_gap_eV": 0.0, "states_at_fermi_level_per_eV_per_atom": 0.3, "unenhanced_sommerfeld_coefficient_mJ_per_K2_per_mol_of_atoms": 0.7, "density_g_per_cm3": 6.32, "volume_Å3_per_atom": 25.41, "magnetic_order": "none", "dimensions_of_bonding": 3, "is_polar": false, "nearest_neighbours_Å": {"Ga–Ga": 2.69, "In–Ga": 2.72, "In–In": 2.89, "Ba–Ga": 3.51}, "neighbours": {"Ba": "11 Ga at 3.51 to 3.85 Å and 6 In (4 at 3.64 and 2 at 3.85 Å)", "In1": "4 In at 2.89 Å, 4 Ga at 3.36 Å and 4 Ba at 3.85 Å [distorted cuboctahedron]", "In2": "3 Ga (1 at 2.72 and 2 at 2.89 Å), 2 In at 2.89 Å and 4 Ba at 3.64 Å", "Ga1": "8 In (4 at 2.89 and 4 at 3.36 Å) and 4 Ba at 3.85 Å [distorted cuboctahedron]", "Ga2 and Ga3": "4 Ga at 2.69 Å and 4 Ba at 3.51 Å [4 more Ga at 3.36 Å]", "Ga4": "4 Ga at 2.69 Å, 1 In at 2.72 Å and 4 Ba at 3.62 Å"}, "lowest_mixture_of_other_formulas": [{"formula": "BaGa4", "space_group": "I4/mmm", "share_of_atoms": 0.625, "formation_energy_eV_per_atom": -0.509, "structure_is_from": "the Materials Project"}, {"formula": "BaIn4", "space_group": "I4/mmm", "share_of_atoms": 0.375, "formation_energy_eV_per_atom": -0.513, "structure_is_from": "the Materials Project"}], "energy_above_that_mixture_meV_per_atom": 31}, "notes_on_the_results": {"notes": ["No moments survive from a start with parallel spins.", "Its electrons could fill whole bands, but these overlap the next by at least 0.76 eV."]}, "run_times": {"relaxation_and_ground_state": ["The learned potential PET-MAD, first guess at the structure, which DFT may not use (10 atoms): 12 s on 4 vCPUs (AMD EPYC).", "r²SCAN single point, 4 runs (10 atoms): from 11 s (128 k-points, light settings) to 32 s (384 k-points) on 4 vCPUs (AMD EPYC), summing to 89 s.", "r²SCAN relaxation (10 atoms, 144 k-points, 4 steps): 21 s on 4 vCPUs (AMD EPYC).", "r²SCAN relaxation (10 atoms, 384 k-points, 5 steps): 13 s on 16 vCPUs (AMD EPYC).", "r²SCAN single point with band energies (10 atoms, 192 k-points, bands at 101 k-points): 16 s on 16 vCPUs (AMD EPYC).", "Together these used 16 vCPU-minutes."]}}